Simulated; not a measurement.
{"formula": "PbB2O3F2", "space_group": "P31m", "property": "electronic permittivity and Born charges", "method": {"name": "HSE06 perturbation theory, with the ions held, on the structure from r²SCAN", "program": "dft", "known_error": "In our tests of HSE06 on 19 crystals without moments, the electronic permittivity was typically 2% from the measured one, and at worst 35% too low."}, "notes": ["The indices and the reflectance, at normal incidence, hold well below the gap and above the vibrations, and the polarisability is by Clausius and Mossotti's relation. A single permittivity is a mean over directions, and the single index and the reflectance follow from the mean electronic permittivity. The principal indices are listed lowest first, and the birefringence is their spread.", "Tensors have x along a and y in the plane of a and b, and a Born tensor is that of the atom at its site's listed position, with a row for each direction of the field.", "The structure's stability wasn't tested in HSE06.", "The values leave out spin–orbit coupling.", "The remaining notes are on the crystal's structure and ground state.", "The gap in r²SCAN is typically 20 to 30% too narrow, by our tests.", "With spin–orbit coupling a gap in r²SCAN is usually too narrow, so it needn't be nearer the real one than the gap without."], "values": {"electronic_permittivity": 3.14, "refractive_index": 1.77, "principal_refractive_indices": [1.771, 1.771, 1.776], "birefringence": 0.005, "reflectance_below_the_gap": 0.078, "electronic_polarisability_Å3_per_formula_unit": 8.33, "electronic_permittivity_tensor": [[3.14, 0, 0], [0, 3.14, 0], [0, 0, 3.15]], "born_charges_e": [{"site": "Pb", "mean": 3.17, "tensor": [[3.16, 0, 0], [0, 3.16, 0], [0, 0, 3.18]]}, {"site": "B", "mean": 2.6, "tensor": [[2.63, -0.22, 0], [0.22, 2.63, 0], [0, 0, 2.54]]}, {"site": "O", "mean": -1.92, "tensor": [[-1.81, 0, -0.55], [0, -2.44, 0], [-0.48, 0, -1.52]]}, {"site": "F", "mean": -1.3, "tensor": [[-1.02, 0.02, 0], [-0.02, -1.02, 0], [0, 0, -1.85]]}]}, "structure": {"cell": {"a": 4.527, "c": 4.716}, "sites": [["Pb", "1a", 0, 0, 0], ["B", "2b", "1/3", "2/3", 0.4364], ["O", "3c", 0.3998, 0, 0.3381], ["F", "2b", "1/3", "2/3", 0.7451]], "relaxed_in": "r²SCAN", "starting_structure": "a calculated one from the Open Quantum Materials Database"}, "ground_state": {"method": "r²SCAN", "program": "dft", "energy_above_hull_meV_per_atom": 0, "magnetic_order": "none"}, "run_times": {"this_property": ["HSE06 single point (8 atoms, 48 k-points): 7 s on 16 vCPUs (AMD EPYC).", "HSE06 DFPT permittivity and Born charges with their ground state (8 atoms, 48 k-points, further k-points of its own for the field's response): 23 s on 16 vCPUs (AMD EPYC).", "Together these used 8.0 vCPU-minutes."]}}